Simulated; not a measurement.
{"series": "Wet etching by water, with 3 further water molecules: Ge–GeH₃, with H or OH on the centre", "what_changes": "the number of OH groups on the centre", "about": "These values are gathered from the members' own records, and the series may have further members that aren't given here. A pair of members is compared in the methods that have both. The methods disagree on it if two put it in opposite orders, each by more than any stated margin, and it's otherwise too close to tell if one is within that margin. Signs are counted likewise. A percentage is null where the mean size is within the margin. Agreement between methods doesn't show that they're right.", "quantities": [{"quantity": "the free-energy barrier at 25 °C, in kJ/mol, as the largest rise from the separate reactants, their complex or an intermediate", "methods_and_checks": ["Each cluster is a free molecule, whose name gives the bond that breaks after a dash, or as atoms 1 and 2 of its SMILES, and one step's rate isn't a film's etch rate. The functionals' values are def2-TZVPD single points by PySCF 2.15.1, in SMD water unless another continuum is named, on B3LYP-D4's structures, which a learned potential proposed, and with B3LYP-D4's vibrations. Any CCSD(T) is Psi4 1.11's DLPNO, with MP2's correction to the basis limit and ωB97M-V's solvation. The separate reactants are the cluster alone, and the etchant with its waters, each at 1 mol/L but for water, which is pure. Every method's barrier is along the path whose top is the lowest found by ωB97M-V, though it may start from a minimum beside that path, and every method's highest free energy is on that same path, which needn't be the lowest by the other methods. These calculations missed their check against measurements. ωB97M-V's barriers are 13 kJ/mol (17%) off on average for molecules in water, and order 49 of 53 clearly different pairs rightly, but its differences are about as far off as the measured ones are large. Against films' etch rates it's 27 kJ/mol (30%) off for Si, Ge and their compounds, and 44 (54%) too low for metals' oxides. It orders only 24 of 35 clear pairs of films rightly, and wrongly makes nitride faster than silica in dilute HF, and Ge slower than Si in H₂O₂."], "members": [{"member": "GeH₃–GeH₃", "note": "Direct. Its record lists a doubt.", "ωB97M-V": 165.8, "PBE0-D3(BJ)": 169.1, "r²SCAN-D4": 165.3, "LC-ωPBE-D3(BJ)": 182.2, "ωB97M-V in C-PCM": 184.1}, {"member": "GeH₂(OH)–GeH₃", "note": "Direct.", "ωB97M-V": 146.6, "PBE0-D3(BJ)": 143.1, "r²SCAN-D4": 137.9, "LC-ωPBE-D3(BJ)": 160.1, "ωB97M-V in C-PCM": 151.6}, {"member": "GeH(OH)₂–GeH₃", "note": "Direct.", "ωB97M-V": 147.6, "PBE0-D3(BJ)": 139.5, "r²SCAN-D4": 132.5, "LC-ωPBE-D3(BJ)": 159.9, "ωB97M-V in C-PCM": 149.4}, {"member": "Ge(OH)₃–GeH₃", "note": "Associative.", "ωB97M-V": 160.3, "PBE0-D3(BJ)": 149.9, "r²SCAN-D4": 143.3, "LC-ωPBE-D3(BJ)": 169.7, "ωB97M-V in C-PCM": 162.9}], "agreement": {"margin": 4.0, "all methods": {"on_each_member's_sign": {"agree": 4, "disagree": 0}, "on_each_pair's_order": {"agree": 5, "disagree": 0, "too_close_to_tell": 1}}, "PBE0-D3(BJ) against ωB97M-V": {"on_each_member's_sign": {"agree": 4, "disagree": 0}, "on_each_pair's_order": {"agree": 5, "disagree": 0, "too_close_to_tell": 1}, "mean_difference": -4.68, "mean_absolute_difference_as_percent_of_the_mean_size": 4.1, "mean_absolute_difference_in_changes_between_members_as_percent_of_their_mean_size": 65.0}, "r²SCAN-D4 against ωB97M-V": {"on_each_member's_sign": {"agree": 4, "disagree": 0}, "on_each_pair's_order": {"agree": 5, "disagree": 0, "too_close_to_tell": 1}, "mean_difference": -10.3, "mean_absolute_difference_as_percent_of_the_mean_size": 6.7, "mean_absolute_difference_in_changes_between_members_as_percent_of_their_mean_size": 79.5}, "LC-ωPBE-D3(BJ) against ωB97M-V": {"on_each_member's_sign": {"agree": 4, "disagree": 0}, "on_each_pair's_order": {"agree": 5, "disagree": 0, "too_close_to_tell": 1}, "mean_difference": 12.9, "mean_absolute_difference_as_percent_of_the_mean_size": 8.3, "mean_absolute_difference_in_changes_between_members_as_percent_of_their_mean_size": 31.6}, "ωB97M-V in C-PCM against ωB97M-V": {"on_each_member's_sign": {"agree": 4, "disagree": 0}, "on_each_pair's_order": {"agree": 5, "disagree": 0, "too_close_to_tell": 1}, "mean_difference": 6.92, "mean_absolute_difference_as_percent_of_the_mean_size": 4.5, "mean_absolute_difference_in_changes_between_members_as_percent_of_their_mean_size": 73.8}}}, {"quantity": "the path's highest free energy above the separate reactants at 25 °C, in kJ/mol", "methods_and_checks": ["Each cluster is a free molecule, whose name gives the bond that breaks after a dash, or as atoms 1 and 2 of its SMILES, and one step's rate isn't a film's etch rate. The functionals' values are def2-TZVPD single points by PySCF 2.15.1, in SMD water unless another continuum is named, on B3LYP-D4's structures, which a learned potential proposed, and with B3LYP-D4's vibrations. Any CCSD(T) is Psi4 1.11's DLPNO, with MP2's correction to the basis limit and ωB97M-V's solvation. The separate reactants are the cluster alone, and the etchant with its waters, each at 1 mol/L but for water, which is pure. Every method's barrier is along the path whose top is the lowest found by ωB97M-V, though it may start from a minimum beside that path, and every method's highest free energy is on that same path, which needn't be the lowest by the other methods. These calculations missed their check against measurements. ωB97M-V's barriers are 13 kJ/mol (17%) off on average for molecules in water, and order 49 of 53 clearly different pairs rightly, but its differences are about as far off as the measured ones are large. Against films' etch rates it's 27 kJ/mol (30%) off for Si, Ge and their compounds, and 44 (54%) too low for metals' oxides. It orders only 24 of 35 clear pairs of films rightly, and wrongly makes nitride faster than silica in dilute HF, and Ge slower than Si in H₂O₂."], "members": [{"member": "GeH₃–GeH₃", "ωB97M-V": 165.8, "PBE0-D3(BJ)": 169.1, "r²SCAN-D4": 165.3, "LC-ωPBE-D3(BJ)": 182.2, "ωB97M-V in C-PCM": 184.1}, {"member": "GeH₂(OH)–GeH₃", "ωB97M-V": 146.6, "PBE0-D3(BJ)": 143.1, "r²SCAN-D4": 137.9, "LC-ωPBE-D3(BJ)": 160.1, "ωB97M-V in C-PCM": 151.6}, {"member": "GeH(OH)₂–GeH₃", "ωB97M-V": 147.6, "PBE0-D3(BJ)": 139.5, "r²SCAN-D4": 132.5, "LC-ωPBE-D3(BJ)": 159.9, "ωB97M-V in C-PCM": 149.4}, {"member": "Ge(OH)₃–GeH₃", "ωB97M-V": 160.3, "PBE0-D3(BJ)": 149.9, "r²SCAN-D4": 143.3, "LC-ωPBE-D3(BJ)": 169.7, "ωB97M-V in C-PCM": 162.9}], "agreement": {"margin": 4.0, "all methods": {"on_each_member's_sign": {"agree": 4, "disagree": 0}, "on_each_pair's_order": {"agree": 5, "disagree": 0, "too_close_to_tell": 1}}, "PBE0-D3(BJ) against ωB97M-V": {"on_each_member's_sign": {"agree": 4, "disagree": 0}, "on_each_pair's_order": {"agree": 5, "disagree": 0, "too_close_to_tell": 1}, "mean_difference": -4.68, "mean_absolute_difference_as_percent_of_the_mean_size": 4.1, "mean_absolute_difference_in_changes_between_members_as_percent_of_their_mean_size": 65.0}, "r²SCAN-D4 against ωB97M-V": {"on_each_member's_sign": {"agree": 4, "disagree": 0}, "on_each_pair's_order": {"agree": 5, "disagree": 0, "too_close_to_tell": 1}, "mean_difference": -10.3, "mean_absolute_difference_as_percent_of_the_mean_size": 6.7, "mean_absolute_difference_in_changes_between_members_as_percent_of_their_mean_size": 79.5}, "LC-ωPBE-D3(BJ) against ωB97M-V": {"on_each_member's_sign": {"agree": 4, "disagree": 0}, "on_each_pair's_order": {"agree": 5, "disagree": 0, "too_close_to_tell": 1}, "mean_difference": 12.9, "mean_absolute_difference_as_percent_of_the_mean_size": 8.3, "mean_absolute_difference_in_changes_between_members_as_percent_of_their_mean_size": 31.6}, "ωB97M-V in C-PCM against ωB97M-V": {"on_each_member's_sign": {"agree": 4, "disagree": 0}, "on_each_pair's_order": {"agree": 5, "disagree": 0, "too_close_to_tell": 1}, "mean_difference": 6.92, "mean_absolute_difference_as_percent_of_the_mean_size": 4.5, "mean_absolute_difference_in_changes_between_members_as_percent_of_their_mean_size": 73.8}}}, {"quantity": "the free energy of the whole reaction with the neutral reagent, between separate molecules with no explicit water at 25 °C, in kJ/mol", "methods_and_checks": ["Each cluster is a free molecule, whose name gives the bond that breaks after a dash, or as atoms 1 and 2 of its SMILES, and one step's rate isn't a film's etch rate. The functionals' values are def2-TZVPD single points by PySCF 2.15.1, in SMD water unless another continuum is named, on B3LYP-D4's structures, which a learned potential proposed, and with B3LYP-D4's vibrations. Any CCSD(T) is Psi4 1.11's DLPNO, with MP2's correction to the basis limit and ωB97M-V's solvation. The separate reactants are the cluster alone, and the etchant with its waters, each at 1 mol/L but for water, which is pure.", "Against eight measured equilibria, ωB97M-V's net reactions are 28 kJ/mol (109%) too favourable for the four in which HF replaces a borate's OH, and 6 (47%) off on average for the rest."], "members": [{"member": "GeH₃–GeH₃", "ωB97M-V": 3.9, "PBE0-D3(BJ)": 15.5, "r²SCAN-D4": 6.5, "LC-ωPBE-D3(BJ)": 7.5, "CCSD(T)": 9.5, "ωB97M-V in C-PCM": 4.6}, {"member": "GeH₂(OH)–GeH₃", "ωB97M-V": -19.7, "PBE0-D3(BJ)": -7.9, "r²SCAN-D4": -18.2, "LC-ωPBE-D3(BJ)": -16.3, "CCSD(T)": -14.8, "ωB97M-V in C-PCM": -21.2}, {"member": "GeH(OH)₂–GeH₃", "ωB97M-V": -21.0, "PBE0-D3(BJ)": -9.7, "r²SCAN-D4": -20.6, "LC-ωPBE-D3(BJ)": -18.1, "CCSD(T)": -17.3, "ωB97M-V in C-PCM": -26.0}, {"member": "Ge(OH)₃–GeH₃", "ωB97M-V": -9.5, "PBE0-D3(BJ)": 0.4, "r²SCAN-D4": -10.1, "LC-ωPBE-D3(BJ)": -8.6, "CCSD(T)": -6.6, "ωB97M-V in C-PCM": -18.8}], "agreement": {"margin": 4.0, "all methods": {"on_each_member's_sign": {"agree": 2, "disagree": 0, "too_close_to_tell": 2}, "on_each_pair's_order": {"agree": 4, "disagree": 0, "too_close_to_tell": 2}}, "PBE0-D3(BJ) against ωB97M-V": {"on_each_member's_sign": {"agree": 2, "disagree": 0, "too_close_to_tell": 2}, "on_each_pair's_order": {"agree": 5, "disagree": 0, "too_close_to_tell": 1}, "mean_difference": 11.2, "mean_absolute_difference_as_percent_of_the_mean_size": 82.4, "mean_absolute_difference_in_changes_between_members_as_percent_of_their_mean_size": 7.1}, "r²SCAN-D4 against ωB97M-V": {"on_each_member's_sign": {"agree": 3, "disagree": 0, "too_close_to_tell": 1}, "on_each_pair's_order": {"agree": 5, "disagree": 0, "too_close_to_tell": 1}, "mean_difference": 0.975, "mean_absolute_difference_as_percent_of_the_mean_size": 9.4, "mean_absolute_difference_in_changes_between_members_as_percent_of_their_mean_size": 12.6}, "LC-ωPBE-D3(BJ) against ωB97M-V": {"on_each_member's_sign": {"agree": 3, "disagree": 0, "too_close_to_tell": 1}, "on_each_pair's_order": {"agree": 5, "disagree": 0, "too_close_to_tell": 1}, "mean_difference": 2.7, "mean_absolute_difference_as_percent_of_the_mean_size": 20.0, "mean_absolute_difference_in_changes_between_members_as_percent_of_their_mean_size": 10.1}, "CCSD(T) against ωB97M-V": {"on_each_member's_sign": {"agree": 3, "disagree": 0, "too_close_to_tell": 1}, "on_each_pair's_order": {"agree": 5, "disagree": 0, "too_close_to_tell": 1}, "mean_difference": 4.27, "mean_absolute_difference_as_percent_of_the_mean_size": 31.6, "mean_absolute_difference_in_changes_between_members_as_percent_of_their_mean_size": 11.0}, "ωB97M-V in C-PCM against ωB97M-V": {"on_each_member's_sign": {"agree": 3, "disagree": 0, "too_close_to_tell": 1}, "on_each_pair's_order": {"agree": 4, "disagree": 0, "too_close_to_tell": 2}, "mean_difference": -3.78, "mean_absolute_difference_as_percent_of_the_mean_size": 30.5, "mean_absolute_difference_in_changes_between_members_as_percent_of_their_mean_size": 39.5}}}]}